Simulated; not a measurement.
{"formula": "Sr3Au3Sn2", "space_group": "Cmcm", "property": "electric field gradients and quadrupole couplings", "method": {"name": "r²SCAN", "program": "dft", "known_error": "These runs use's own PAW data, which differ from the ground state's."}, "notes": ["The gradients are for atoms at rest. Vzz is the tensor's principal value of largest size. A coupling is the size of eQVzz/h, for the isotope's tabulated quadrupole moment Q (Stone, IAEA, INDC(NDS)-0833, 2021). A site's number counts its element's sites in the structure's order.", "Spin–orbit coupling is left out, which can move the gradients at and beside Au and Sn. In our tests it moved some heavy elements' by next to nothing, and Bi's in Bi₂Se₃ by over half."], "caution": "Some of these results are doubtful; see the notes after them.", "structure": {"cell": {"a": 4.777, "b": 11.58, "c": 16.03}, "sites": [["Sr", "4c", 0, 0.1112, 0.25], ["Sr", "8f", 0, 0.4104, 0.1018], ["Au", "4c", 0, 0.8177, 0.25], ["Au", "8f", 0, 0.1108, 0.042], ["Sn", "8f", 0, 0.2944, 0.5983]], "relaxed_in": "r²SCAN", "starting_structure": "a calculated one from the Alexandria database"}, "values": {"sites": {"Sr1": {"Vzz_1e21_V_per_m2": -4.09, "asymmetry": 0.71, "isotope": "87Sr", "quadrupole_coupling_size_MHz": 30.2, "highest_NQR_line_MHz": 4.81}, "Sr2": {"Vzz_1e21_V_per_m2": 3.62, "asymmetry": 0.35, "isotope": "87Sr", "quadrupole_coupling_size_MHz": 26.7, "highest_NQR_line_MHz": 4.41}, "Au1": {"Vzz_1e21_V_per_m2": -24.7, "asymmetry": 0.68, "Vzz_axis": "along c", "isotope": "197Au", "quadrupole_coupling_size_MHz": 326, "highest_NQR_line_MHz": 175}, "Au2": {"Vzz_1e21_V_per_m2": 18.4, "asymmetry": 0.17, "Vzz_axis": "at 84° to its shortest bond (to Sn)", "isotope": "197Au", "quadrupole_coupling_size_MHz": 243, "highest_NQR_line_MHz": 122}, "Sn": {"Vzz_1e21_V_per_m2": 7.07, "asymmetry": 0.74}}}, "ground_state": {"method": "r²SCAN", "program": "dft", "energy_above_hull_meV_per_atom": 83, "magnetic_order": "none"}, "notes_on_the_results": {"notes": ["By Löwdin's projections in the DFT code, Au1's d orbitals hold 9.67 electrons, and dxy + dx²−y² − (dxz + dyz)/2 − dz² is +0.06, with z along the axis of Vzz; Au2's d orbitals hold 9.65 electrons, and dxy + dx²−y² − (dxz + dyz)/2 − dz² is −0.01, with z along the axis of Vzz. These counts move charge from anions to cations, so they compare only between sites with like neighbours, and to about 0.03 electron. A positive imbalance makes Vzz more positive, but uneven p orbitals, which aren't counted, often outweigh it.", "The gradient at Au1 and Au2 is less sure than the known error says. Those of linear gold(I) were 11 to 38% too small, and those of square-planar gold(III) up to 1.9 mm/s off, most of all where the measured one is near zero.", "At Sr1, Sr2 and Sn, a coarser mesh of k-points may change the gradient by up to a quarter, or by 0.04 × 10²¹ V/m² where it is small."]}, "run_times": {"this_property": ["r²SCAN single point with electric field gradients (16 atoms, 480 k-points): 5.3 min on 4 vCPUs (Intel Xeon).", "r²SCAN single point with electric field gradients on a coarser k-mesh as a check (16 atoms, 288 k-points): 3.6 min on 4 vCPUs (Intel Xeon).", "r²SCAN single point (16 atoms, 288 k-points): 35 s on 16 vCPUs (Intel Xeon).", "Together these used 45 vCPU-minutes."]}}